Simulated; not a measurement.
{"formula": "Mg3SeS2", "space_group": "Cc", "property": "dielectric response", "method": {"name": "r²SCAN perturbation theory, at 0 K", "program": "dft", "known_error": "In our tests against measurements, in r²SCAN, electronic permittivities of main-group and closed-shell compounds were typically 4% too high (65 crystals), and static ones under 20 were 4% off (85, mostly measured at room temperature)."}, "notes": ["The indices and the reflectance, at normal incidence, hold well below the gap and above the vibrations, and the polarisability is by Clausius and Mossotti's relation. A single permittivity is a mean over directions, and the single index and the reflectance follow from the mean electronic permittivity. The principal indices are listed lowest first, and the birefringence is their spread.", "Tensors have x along a and y in the plane of a and b, and a Born tensor is that of the atom at its site's listed position, with a row for each direction of the field. An element's sites are numbered in the structure's order.", "The listed frequencies are harmonic, at Γ and transverse, with each degenerate set given once. Stability away from Γ wasn't calculated.", "The static permittivity is for a cell that keeps its shape, so it leaves out any part from a piezoelectric strain.", "The remaining notes are on the crystal's structure and ground state.", "The gap in r²SCAN is typically 20 to 30% too narrow, by our tests."], "structure": {"cell": {"a": 7.048, "b": 12.214, "c": 7.043, "beta": 109.4}, "sites": [["Mg", "4a", 0, 0.0828, 0], ["Mg", "4a", 0.0153, 0.2435, 0.5009], ["Mg", "4a", 0.0179, 0.4105, 0.013], ["Se", "4a", 0.3858, 0.0851, 0.1286], ["S", "4a", 0.3856, 0.2524, 0.6301], ["S", "4a", 0.3863, 0.4172, 0.1297]], "relaxed_in": "r²SCAN", "starting_structure": "a calculated one from the Alexandria database"}, "values": {"static_permittivity": 6.43, "electronic_permittivity": 3.93, "ionic_permittivity": 2.5, "refractive_index": 1.98, "principal_refractive_indices": [1.983, 1.983, 1.984], "birefringence": 0.002, "reflectance_below_the_gap": 0.109, "electronic_polarisability_Å3_per_formula_unit": 16.9, "static_permittivity_tensor": [[6.43, 0, 0], [0, 6.43, 0], [0, 0, 6.43]], "electronic_permittivity_tensor": [[3.93, 0, 0], [0, 3.93, 0], [0, 0, 3.94]], "born_charges_e": [{"site": "Mg1", "mean": 1.9, "tensor": [[1.94, 0.01, 0.02], [0, 1.89, 0], [0.01, 0, 1.89]]}, {"site": "Mg2", "mean": 1.91, "tensor": [[1.91, -0.02, 0], [-0.03, 1.93, 0.01], [0, 0.02, 1.9]]}, {"site": "Mg3", "mean": 1.87, "tensor": [[1.85, -0.02, -0.01], [-0.02, 1.88, 0], [-0.01, 0.02, 1.89]]}, {"site": "Se", "mean": -1.79, "tensor": [[-1.77, 0, 0], [0, -1.8, 0.01], [0, -0.01, -1.8]]}, {"site": "S1", "mean": -1.95, "tensor": [[-1.94, -0.02, 0], [0.01, -1.97, 0.01], [0, -0.01, -1.94]]}, {"site": "S2", "mean": -1.95, "tensor": [[-1.97, -0.02, 0], [0.01, -1.93, 0], [-0.01, 0, -1.94]]}], "infrared_active_frequencies_cm-1": [71, 73, 92, 102, 116, 119, 142, 147, 158, 160, 217, 218, 228, 234, 249, 274, 286, 292, 296, 296, 298, 317, 317, 320, 323, 326, 327, 332, 332, 335, 335, 339, 342], "permittivity_that_each_adds": [0.0, 0.0, 0.0, 0.0, 0.0, 0.0, 0.01, 0.0, 0.0, 0.0, 0.01, 0.04, 0.01, 0.0, 0.04, 0.19, 0.01, 0.19, 0.05, 0.22, 0.0, 0.04, 0.09, 0.03, 0.0, 0.47, 0.0, 0.04, 0.44, 0.3, 0.01, 0.21, 0.08], "other_optical_frequencies_cm-1": [], "highest_polar_longitudinal_frequency_cm-1": 411}, "ground_state": {"method": "r²SCAN", "program": "dft", "energy_above_hull_meV_per_atom": 27, "magnetic_order": "none"}, "notes_on_the_results": {"notes": ["Of the 2.50 that the ions add to the mean permittivity, 0.47 comes from the vibration at 326 cm⁻¹ (kinetic energy 57% Mg and 43% S), 0.44 from that at 332 cm⁻¹ (56% Mg and 44% S) and 0.30 from that at 335 cm⁻¹ (56% Mg and 44% S). The lowest vibration that adds 0.1 or more is at 274 cm⁻¹ (79% Mg and 21% Se), and adds 0.19. The polar vibrations' mean frequency, weighted by what each adds and taken over inverse squares, is 315 cm⁻¹. That leaves out those under 249 cm⁻¹, which together add only 0.08.", "The lowest optical vibration's kinetic energy is 53% Se, 29% Mg and 17% S, and the highest one's 57% Mg and 43% S."]}, "run_times": {"this_property": ["r²SCAN DFPT Γ-point phonons, permittivity and Born charges with their ground state (12 atoms, 36 k-points, further k-points of its own for the field's response): 1.9 min on 4 vCPUs (AMD EPYC 9R45)."]}}